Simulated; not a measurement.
{"title": "H• breaking the Ge–Ge back bond of (*Ge)₂(*GeF)GeF, on Ge(100)-(2×1), with one F on each dimer atom", "sort": "a radical's attack on a back bond", "process": "chemical etching, by neutral molecules or atoms in a vacuum, with no ions, light or solvent", "equation": "(*Ge)₂(*GeF)GeF + H(g) → (*Ge)(*GeF)GeHF + *Ge•", "notation": "A star marks an atom that is bound to the rest of the solid, a dot a dangling bond, and (g) one molecule or atom in the gas.", "surface": "Ge(100)-(2×1), with one F on each dimer atom. It was made from the H-ended face, with F in place of each H.", "molecules": ["H, hydrogen atom"], "series": [{"series": "A radical breaks one of a surface atom's bonds (the surface: Ge(100)-(2×1), with one F on each dimer atom; the site: 1; the bond: to *Ge (a back bond); the atom's end groups: F; the atom's bonds to the solid: 3; the atom that the radical attacks: the reacting one)", "what_changes": "the etchant", "here": "H"}, {"series": "A radical breaks one of a surface atom's bonds (the etchant: H; the surface: Ge(100)-(2×1), with one F on each dimer atom; the site: 1; the atom's end groups: F; the atom's bonds to the solid: 3; the atom that the radical attacks: the reacting one; the kind of bond: one to the solid)", "what_changes": "the bond", "here": "to *Ge (a back bond)"}, {"series": "A radical breaks one of a surface atom's bonds (the etchant: H; the atom's end groups: F; the atom's bonds to the solid: 3; the atom that the radical attacks: the reacting one; the kind of bond: one to the solid)", "what_changes": "the surface and its site, and where an atom has unlike bonds the one that breaks", "here": "Ge(100)-(2×1), with one F on each dimer atom; site 1; (*Ge)₂(*GeF)GeF; bond to *Ge (a back bond)"}, {"series": "A radical breaks one of a surface atom's bonds (the etchant: H; the surface: Ge(100)-(2×1), with one F on each dimer atom; the site: 1; the atom's end groups at first: F; the atom that the radical attacks: the reacting one; the kind of bond: one to the solid; the earlier steps' gas: F₂)", "what_changes": "the number of earlier steps on that atom, and where an atom has unlike bonds the one that breaks", "here": "0, (*Ge)₂(*GeF)GeF, bond to *Ge (a back bond)"}, {"series": "A radical breaks one of a surface atom's bonds (the etchant: H; the surface: Ge(100)-(2×1), with one X on each dimer atom; the site: 1; the bond: to *Ge (a back bond); the atom's end groups: X; the atom's bonds to the solid: 3; the atom that the radical attacks: the reacting one)", "what_changes": "the halogen X", "here": "F"}], "method": {"slab": "The slab was cut from the bulk crystal, with 7 atomic layers and an H-capped back. The lowest 2 layers and their H are held. For this record DFT relaxed all but the 32 held atoms of the slab's 80 (Ge₅₆H₁₆F₈), in a periodic cell of 11.31 by 11.31 Å at 90° (1.28 nm²) that is 25 Å high. The cell's sides and the held atoms' places were set beforehand, with our DFT code, another plane-wave PAW code.", "dft": "Plane-wave PAW DFT in VASP 6.6.1, with a cutoff of 500 eV, a 2×2 mesh of k-points shifted from Γ by 0.5 and 0.5 of a step, Gaussian smearing of 0.01 eV and a dipole correction. Each gas is one molecule in a box, at the same cutoff. The PAW datasets are VASP's F_GW_new, Ge_GW, Ge_d and H_GW, whose projectors are applied in real space on slabs. Of an element's two, the one with the d shell as valence is for its atoms in the bonds that the search named, those that leave, those bound to N, O or F before the step, and a gas's. Structures were converged on r²SCAN+rVV10's own forces, to 0.045 eV/Å unless a doubt says otherwise, by our optimiser, in which a learned potential only chooses the next point. Each energy is then a single point from a fresh start, with its total moment held at a whole number. Where a closed shell on a slab had orbitals that polarise easily, or a narrow gap, a start with opposed moments was tried too, and a triplet if that won, if the gap was narrow or, in r²SCAN+rVV10, if one atom had filled and empty levels close together. A molecule with a small gap was tried at other total moments. Other methods began from r²SCAN+rVV10's moments, and on a slab kept an open shell's total. The lowest state is given, and that search can miss a lower one. The values in HSE06-D3(BJ), rev-vdW-DF2 and RPBE are such single points on r²SCAN+rVV10's structures, and not those methods' own minima or saddles. RPBE has no dispersion term, so can put a state that dispersion binds, as it does a large adsorbed molecule, far too high. Short launches in RPBE start each run, seed its spins, and print the charges of r²SCAN+rVV10's orbitals, which they then hold still. Their energies and forces, of which VASP can warn, aren't used. HSE06's exact exchange is on VASP's coarser grid (PRECFOCK = Fast), which by an estimate puts about 1% of such cases off by 0.02 to 0.05 eV, or over 10% of a small value.", "search": "Paths were searched with the potential PET-MAD (PET-MAD-S 1.6, learned from r²SCAN without spin), with D3(BJ) added. From 2 choices of reacting atoms it relaxed 98 poses with the bonds half made, tried to climb from 9 of them to saddles, and drove the bonds from 10 other starts, and found 8 paths, repeats included. The lowest paths, if any, were then tried in DFT. A lower path, or another reaction altogether, may exist. Any barrier between the gas and the path's start wasn't searched for in DFT. Beside those counts, a second search from 25 new starts, with another learned potential, offered DFT no further path. Paths that begin after some other reaction were refused. That was so for 1 of the first search's tries, so another reaction may come first. The lowest product was also sought by a second search, from new starts. Products with no other broken bond were also sought from every side of the bond. The searches for paths gave DFT none of this step. In a further try DFT led the etchant to the bond along 5 open lines, which PET-MAD had helped to choose. On a line, one of the etchant's atoms was held near points 0.2 Å apart while the rest relaxed roughly, and was then let go. Saddles were sought freely from the humps of any line that ended as asked. Of 5 starts, 1 gave the step's new bonds with no other change, and 4 took the etchant to another atom or bond. The path that is given came from that try.", "zero_point_terms": "They are harmonic, from the vibrations of 9 atoms at and around the reacting bonds, with all the others held. DFT's are from central differences of 0.03 Å, which soften the turning of an X–H, so that a free H₂'s or HF's reads up to about 200i cm⁻¹. "}, "known_errors": ["For five abstractions of H from silanes and germane by H or Br atoms in the gas, whose measured activation energies are 0.03 to 0.22 eV, r²SCAN+rVV10 and HSE06-D3(BJ) gave no barrier, and CCSD(T) on r²SCAN+rVV10's paths was 67% too low, so all missed our mark. The highest step of one atom's removal didn't predict the measured activation energies of eight whole etches of Si and SiO₂, and missed our mark. Three of those, all by halogens or their atoms, had a stage for which no path to a stable product was found, and the other five were off by 0.8 eV on average (about 80%). These checks, and any counts of repeated searches, are from calculations in our DFT code, another code. The quickest 26 of 28 steps that were searched afresh in both codes had the same sort of outcome, though in one a search found only a part of the path. Their r²SCAN+rVV10 barriers and other energies differed by a mean 0.018 eV (under 2%), and by at most 0.05 eV but for two reaction energies (0.13 and 0.28 eV), whose searches probably found different products. The other 2 weren't compared.", "In a random 44 steps with a whole barrier, a harder search from another seed moved that by a mean 0.04 eV (3%), and lowered no highest saddle by over 0.05 eV, but in two it found only a barrier 0.3 or 0.5 eV (5 or 48%) higher. Of eight with a partial or stray path, it lowered one by 1.05 eV (75% of those barriers' mean). Of 11 with no barrier, it gave a saddle in one. ", "Energies are electronic ones, extrapolated to no smearing, with no zero-point, thermal or entropy terms and no spin–orbit coupling. They hold for this slab and coverage, and the slab's size wasn't varied for this case."], "doubts": ["Semilocal DFT spreads an unpaired electron too widely, which usually lowers a radical's barriers, and can remove them."], "reacting_bonds": {"mechanism_searched": "The radical binds to the reacting Ge atom, and the bond parts. An attack on the bond's other atom is another step.", "site_and_mechanism": "directly", "bonds_to_form": ["Ge49–H81"], "bonds_to_break": ["Ge49–Ge41"]}, "outcome": "No barrier was found along this path. DFT followed it to the reacted state. It starts 0.04 eV below the reactants apart, with the gas's nearest atom 2.7 Å from one of the surface's. The etchant was led in along one line, and was let go 1.9 Å from the atom at which it was aimed. From any point to a later one the energy rose by no more than 0.01 eV. A free etchant may well be drawn to another atom first.", "values": [{"quantity": "barrier from the path's start to its end", "definition": "No saddle was found, in r²SCAN+rVV10. The other methods didn't test that.", "eV": {"r²SCAN+rVV10": 0.0}}, {"quantity": "reaction energy", "definition": "The energy of the path's end less that of the reactants apart. It's negative where the step releases energy. The product is the minimum in which this path ends, and may not be the lowest.", "eV": {"r²SCAN+rVV10": -1.34, "HSE06-D3(BJ)": -1.14, "rev-vdW-DF2": -1.48, "RPBE": -1.17}, "agreement": "The slab's 3 methods with dispersion agree on the sign, and span 0.34 eV, or 25% of r²SCAN+rVV10's value. RPBE, without dispersion, has the same sign as r²SCAN+rVV10.", "zero_point_term_to_add_eV": {"r²SCAN+rVV10": 0.18}}], "notes": ["A separate search over sites and conformers found no product of this equation alone that lies more than 0.05 eV below this path's.", "HSE06-D3(BJ)'s values, and any that build on them, are less sure for the path's end, where r²SCAN+rVV10's gap is under 0.3 eV, since exact exchange on so few k-points can open a false gap."], "states": {"about": "All of these are r²SCAN+rVV10's, unless a key names another method. An atom's number is its place in the cell, and a bonded neighbour is any atom within about 1.3 times the sum of the covalent radii, which at a saddle can be a mere contact. Energies count from the surface before the step, with any arriving gas far away. Stiff vibrations are the harmonic ones above 1300 cm⁻¹, of the atoms around the reacting bonds alone. An atom's moment is that within its Voronoi cell. A slab's gap and edges are those of the whole thin slab at its k-points, surface states and underside included, so they aren't the material's own. Those points omit Γ, so they can overstate even the slab's gap, and serve only to compare states. The dipole is the whole cell's, and is positive where its positive end is on top. Bader's charges are left out where their basins were doubtful, and on a slab with covalent bonds between like atoms, where their signs can mislead. Hirshfeld's are on another scale, and are usually several times smaller. ", "in_order": [{"state": "the surface before the step", "is": "a minimum", "lengths_Å": {"Ge49–Ge41": 2.44}, "bonded_neighbours_Å": {"Ge41": "Ge49 2.44, Ge56 2.44, Ge36 2.46, Ge33 2.46", "Ge49": "F73 1.74, Ge41 2.44, Ge42 2.44, Ge52 2.52"}, "hirshfeld_charges_e": {"Ge41": 0.0, "Ge49": 0.21}, "gap_eV": {"r²SCAN+rVV10": 1.35, "HSE06-D3(BJ)": 1.74}, "band_edges_from_the_vacuum_eV": {"r²SCAN+rVV10": {"highest_filled": -7.3, "lowest_empty": -5.95}, "HSE06-D3(BJ)": {"highest_filled": -7.6, "lowest_empty": -5.86}}, "dipole_e_Å": -1.77}, {"state": "the arriving gas", "is": "an atom of H", "bonded_neighbours_Å": {"H81": "none"}, "hirshfeld_charges_e": {"H81": 0.0}, "moments_muB": {"molecule": 1.0, "H81": 1.0}}, {"state": "the path's start", "is": "no minimum, but the outer end of the line along which the etchant was led", "energy_eV": -0.04, "lengths_Å": {"Ge49–H81": 4.03, "Ge49–Ge41": 2.45}}, {"state": "the path's end", "is": "a minimum", "energy_eV": -1.34, "lengths_Å": {"Ge49–H81": 1.53, "Ge49–Ge41": 3.15}, "stiff_vibrations_per_cm": [2110], "bonded_neighbours_Å": {"Ge41": "Ge36 2.45, Ge56 2.46, Ge33 2.46", "Ge49": "H81 1.53, F73 1.80, Ge42 2.48, Ge52 2.49", "H81": "Ge49 1.53"}, "hirshfeld_charges_e": {"Ge41": 0.02, "Ge49": 0.24, "H81": -0.02}, "moments_muB": {"cell": 1.0, "Ge41": 0.41}, "gap_eV": {"r²SCAN+rVV10": 0.13, "HSE06-D3(BJ)": 0.42}, "dipole_e_Å": -1.65}]}, "structures": {"about": "Positions in Å of the reacting groups and the atoms that hold them, with the vacuum along +z. The minima and saddles are r²SCAN+rVV10's. The slab is periodic in its plane, so two bonded atoms may be printed a cell apart.", "the path's start": "Ge33 2.83 5.66 12.70; Ge36 5.66 2.83 12.50; Ge41 4.29 4.19 14.03; Ge42 7.12 7.02 14.03; Ge49 6.18 5.14 15.27; Ge52 7.96 3.35 15.27; Ge56 3.35 2.31 15.27; F73 5.74 5.58 16.90; H81 4.88 3.93 18.89", "the path's end": "Ge33 2.83 5.66 12.70; Ge36 5.66 2.86 12.50; Ge41 4.35 4.26 14.02; Ge42 7.10 6.97 14.08; Ge49 6.72 5.28 15.85; Ge52 8.04 3.24 15.29; Ge56 3.40 2.36 15.25; F73 8.11 5.88 16.81; H81 5.57 5.32 16.85"}, "run_times": ["r²SCAN+rVV10 relaxation in VASP, with the learned potential PET-MAD choosing the steps (80 atoms): 1,267 s on 16 vCPUs (AMD EPYC).", "r²SCAN+rVV10 single point in VASP, after a rough start in RPBE, 12 runs (80 to 81 atoms): 370 to 2,350 s each on 32 vCPUs (AMD EPYC, Intel Xeon).", "search for the step's paths with the learned potential PET-MAD and D3(BJ), 2 runs (81 atoms): 269 to 2,870 s each on 16 vCPUs (AMD EPYC, Intel Xeon).", "starts for a second search with the learned potential PET-MAD and D3(BJ), 2 runs (81 atoms): 101 to 267 s each on 8 vCPUs (AMD EPYC, Intel Xeon).", "searches for saddles and their ends with a learned potential, and not DFT, 2 runs (81 atoms): 53 to 92 s each on one shared H100.", "r²SCAN+rVV10 relaxation in VASP, with the learned potential PET-MAD choosing the steps, 9 runs (80 to 81 atoms): 659 to 10,104 s each on 32 vCPUs (AMD EPYC, Intel Xeon).", "r²SCAN+rVV10 relaxation of a molecule in VASP, with the learned potential PET-MAD choosing the steps (1 atoms): 103 s on 8 vCPUs (AMD EPYC).", "r²SCAN+rVV10 single point of a molecule in VASP, after a rough start in RPBE (1 atoms): 146 s on 8 vCPUs (AMD EPYC).", "r²SCAN+rVV10 search for saddles and their ends in VASP, with the learned potential PET-MAD choosing the steps, 2 runs (81 atoms): 16,656 to 46,576 s each on 32 vCPUs (AMD EPYC).", "search for the lowest product with the learned potential PET-MAD and D3(BJ), 2 runs (81 atoms): 113 to 174 s each on 16 vCPUs (AMD EPYC, Intel Xeon).", "rev-vdW-DF2 single point of a molecule in VASP, after a rough start in RPBE (1 atoms): 72 s on 8 vCPUs (AMD EPYC).", "RPBE single point of a molecule in VASP, after a rough start in RPBE (1 atoms): 32 s on 8 vCPUs (Intel Xeon).", "HSE06-D3(BJ) single point of a molecule in VASP, after a rough start in RPBE (1 atoms): 55 s on 8 vCPUs (AMD EPYC).", "rev-vdW-DF2 single point in VASP, after a rough start in RPBE (80 atoms): 348 s on 16 vCPUs (AMD EPYC).", "RPBE single point in VASP, after a rough start in RPBE (80 atoms): 296 s on 16 vCPUs (AMD EPYC).", "HSE06-D3(BJ) single point in VASP, after a rough start in RPBE, 4 runs (80 to 81 atoms): 1,541 to 3,654 s each on 32 vCPUs (AMD EPYC, Intel Xeon).", "rev-vdW-DF2 single point in VASP, after a rough start in RPBE, 3 runs (81 atoms): 391 to 677 s each on 32 vCPUs (AMD EPYC, Intel Xeon).", "RPBE single point in VASP, after a rough start in RPBE, 3 runs (81 atoms): 255 to 426 s each on 32 vCPUs (AMD EPYC, Intel Xeon).", "r²SCAN+rVV10 force constants by finite differences in VASP, 6 runs (80 to 81 atoms): 3,225 to 12,312 s each on 32 vCPUs (AMD EPYC, Intel Xeon).", "r²SCAN+rVV10 force constants by finite differences in VASP (1 atoms): 307 s on 8 vCPUs (AMD EPYC).", "search for open lines to the bond with the learned potential PET-MAD and D3(BJ) (81 atoms): 185 s on 16 vCPUs (Intel Xeon).", "r²SCAN+rVV10 search for a direct attack in VASP, with the learned potential PET-MAD choosing the steps, 5 runs (81 atoms): 7,704 to 10,188 s each on 32 vCPUs (AMD EPYC, Intel Xeon).", "first guesses at the step's saddles with the learned potential PET-MAD and D3(BJ) (81 atoms): 114 s on 16 vCPUs (Intel Xeon).", "relaxations with a learned potential, and not DFT (81 atoms): 19 s on one shared H100.", "checks of the proposed structures with the learned potential PET-MAD and D3(BJ) (81 atoms): 20 s on 8 vCPUs (AMD EPYC).", "search for an intact product with the learned potential PET-MAD and D3(BJ) (81 atoms): 204 s on 16 vCPUs (Intel Xeon)."]}